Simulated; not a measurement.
{"formula": "BaInVF6", "space_group": "P3m1", "property": "refractive index and optical absorption", "method": {"name": "r²SCAN+U by independent particles, moved to HSE06's gap, without excitons, local fields, phonons or spin–orbit coupling", "program": "dft", "known_error": "We have no test on magnets, and in our tests on 54 other crystals with direct gaps over 1.2 eV, it missed the refractive index measured below the gap by 3% on average."}, "notes": ["In a magnet one shift for all transitions is crude, and those within an ion's own shell, which colour many such crystals, are missing.", "Spin–orbit coupling, which is left out, may change the gap and this spectrum.", "The onsets share the error of HSE06's gap. In our tests on 44 magnetic insulators of 3d metals, HSE06 missed the measured gap, mostly an edge of absorption, by 0.7 eV on average, and was usually too wide.", "The remaining notes are on the crystal's structure and ground state.", "In our tests on five chlorides and bromides, the gap in r²SCAN with a U was up to 1.5 eV too narrow. We have tested no fluoride, whose gap may be several eV too narrow.", "r²SCAN+U can choose the wrong magnetic order, or give one to a crystal that really has none."], "caution": "Some of these results are doubtful; see the notes after them.", "structure": {"cell": {"a": 5.814, "c": 4.627}, "sites": [["Ba", "1a", 0, 0, 0], ["In", "1b", "1/3", "2/3", 0.4671], ["V", "1c", "2/3", "1/3", 0.685], ["F", "3d", 0.5075, 0.4925, 0.9221], ["F", "3d", 0.8346, 0.1654, 0.4743]], "relaxed_in": "r²SCAN+U (U = 1 eV on V)", "starting_structure": "a calculated one from the Alexandria database"}, "values": {"refractive_index_at_long_wavelengths": 1.72, "electronic_permittivity": 2.96, "refractive_index_at_589_nm": 1.75, "refractive_index_at_589_nm_by_polarisation": {"across c": 1.76, "along c": 1.72}, "birefringence_at_long_wavelengths": 0.036, "birefringence_at_589_nm": 0.039, "abbe_number": 35, "onset_of_direct_absorption_at_1_per_μm_eV": 3.41, "onset_above_band_gap_eV": 0.26, "onset_of_direct_absorption_at_10_per_μm_eV": 5.86, "direct_absorption_at_589_nm_per_μm": 0, "efficiency_of_an_ideal_solar_cell_0.5_μm_thick_by_direct_absorption_percent": 0.5}, "ground_state": {"method": "r²SCAN+U", "program": "dft", "energy_above_hull_meV_per_atom": 49, "magnetic_order": "ferromagnetic", "kind_of_order_is_decided_in_this_method": false}, "notes_on_the_results": {"notes": ["Every transition is moved up by 1.48 eV, which makes the least direct gap 3.30 eV, as in HSE06. The band gap in HSE06 is 3.15 eV, and without phonons nothing is absorbed between the two.", "The transition across r²SCAN+U's least direct gap, at K, is forbidden or nearly so: its Kane energy 2|p|²/m is under 0.01 eV. The first transition at that point whose mean Kane energy is 1 eV or more lies 2.89 eV higher.", "Some polarisation reaches 1 per μm at 3.38 eV, but from 4.19 to 4.92 eV none does, and only at 5.28 eV do they all. By axis, it is first reached at 3.38 eV across c and 5.22 eV along c. In between, the strongest absorption falls back to 0.00 per μm, at 3.72 eV.", "Up to 10 eV, the mean ε₂, smoothed by 0.1 eV, has peaks of 0.14 at 4.1 eV, 2.5 at 6.2 eV, 4.9 at 6.8 eV and 3.5 at 7.5 eV.", "Sunlight (AM1.5G) offers 1.2 mA/cm² above the band gap of 3.15 eV, of which a film 500 nm thick on a mirror, with no reflection at its front, absorbs 0.2 by direct transitions. With only the radiative loss of a perfect absorber with that gap, a film's efficiency would be 0.5%.", "A weaker band lies below the main absorption, and the onset at 1 per μm may be either's.", "The remaining notes are on the crystal's structure and ground state.", "The magnetic order is undecided, since the lowest states are too close to rank with confidence.", "The gap depends on the order: in r²SCAN+U and on the same k-points, another state, with opposed spins and no net moment, has a gap that is 0.10 eV wider."]}, "run_times": {"this_property": ["HSE06 single point with band energies (9 atoms, 60 k-points, bands at 3 k-points, spin-polarised): 32 s on 16 vCPUs (AMD EPYC).", "r²SCAN+U single point with independent-particle optics (9 atoms, 384 k-points, 79 bands, k·p interpolation between the k-points, spin-polarised): 82 s on 4 vCPUs (AMD EPYC).", "r²SCAN+U single point with independent-particle optics (9 atoms, 384 k-points, 1 k-point for the optics, 24 empty bands, spin-polarised): 62 s on 4 vCPUs (AMD EPYC).", "Together these used 18 vCPU-minutes."]}}